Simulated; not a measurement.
{"formula": "Pb3Zr2TiO9", "space_group": "P3m1", "property": "orbital make-up of the electronic states", "method": {"name": "r²SCAN, with Löwdin's projections of the states", "program": "our DFT code", "known_error": "In our tests on 61 crystals, our DFT code and VASP agreed within 0.05 eV on a centre and 1 point on a share nine times in ten, but another choice of orbitals often changes a share by 10 to 60% of itself, and typically moves a centre by 0.1 eV, or by 0.3 for an early metal's d and 0.7 for a metal's p."}, "notes": ["Our DFT code projects the states on free atoms' orbitals, made orthogonal by Löwdin's method, and our own script averages over energy, so counts and shares are approximate.", "A shell's centre is the mean energy of the middle 80% of its filled states, over all its element's atoms, and its marks are the means around their 10% and 90% points. Its count includes its share of the bonds, so a formally empty shell has one too.", "What a shell has below the lowest energy that is counted, as in the 2s bands of N, O and F, is left out, so its count can be short.", "Energies are from the valence-band top, and states are counted down to −12 eV, or −17 for Pb 6s. A shell may have gaps between its marks, so its centre is a mean and needn't be a level. Weight in a distant band can pull a mark far out, and the centre too.", "The shares of the highest filled and the lowest empty state are means over any states that are degenerate with them. Those within 0.3 eV can differ, since a flatter band nearby can outweigh that state.", "The rest of the states lies in shells that aren't named, such as most elements' outer s, or in no orbital, as between the atoms. Most metals' empty p shells aren't projected on, so their neighbours' counts and shares take in part of that weight.", "These states are calculated without spin–orbit coupling, which would split Pb 6p.", "The remaining notes are on the crystal's structure and ground state.", "In a wide-gap oxide of Ti, V, Nb, Ta, Mo or W, the gap in r²SCAN is typically 0 to 15% below the measured edge of absorption, by our tests.", "With spin–orbit coupling a gap in r²SCAN is usually too narrow, so it needn't be nearer the real one than the gap without."], "values": {"filled_shells": {"Pb 6s": {"electrons_per_atom": 1.8, "centre_eV": -5.48, "lower_mark_eV": -7.2, "upper_mark_eV": -0.7}, "Pb 6p": {"electrons_per_atom": 0.9, "centre_eV": -2.92, "lower_mark_eV": -4.3, "upper_mark_eV": -1.0}, "Zr 4d": {"electrons_per_atom": 1.8, "centre_eV": -3.31, "lower_mark_eV": -5.5, "upper_mark_eV": -1.5}, "Ti 3d": {"electrons_per_atom": 1.9, "centre_eV": -3.16, "lower_mark_eV": -4.7, "upper_mark_eV": -1.5}, "O 2p": {"electrons_per_atom": 4.9, "centre_eV": -2.24, "lower_mark_eV": -4.3, "upper_mark_eV": -0.7}}, "shares_within_0.3_eV_of_the_valence_band_top_percent": {"O 2p": 72, "Pb 6s": 21, "Pb 6p": 5, "Zr 4d": 1, "Ti 3d": 1, "the rest": 2}, "shares_within_0.3_eV_of_the_conduction_band_bottom_percent": {"Ti 3d": 70, "Zr 4d": 11, "O 2p": 9, "Pb 6p": 8, "the rest": 2}, "shares_of_the_highest_filled_state_percent": {"O 2p": 72, "Pb 6s": 22, "Pb 6p": 3, "the rest": 2}, "shares_of_the_lowest_empty_state_percent": {"Ti 3d": 69, "Zr 4d": 19, "O 2p": 7, "Pb 6p": 4, "the rest": 1}}, "structure": {"cell": {"a": 5.787, "c": 7.201}, "sites": [["Pb", "1a", 0, 0, 0], ["Pb", "1b", "1/3", "2/3", 0.3345], ["Pb", "1c", "2/3", "1/3", 0.6543], ["Zr", "1a", 0, 0, 0.535], ["Zr", "1b", "1/3", "2/3", 0.88], ["Ti", "1c", "2/3", "1/3", 0.2056], ["O", "3d", 0.1593, 0.8407, 0.7409], ["O", "3d", 0.4997, 0.5003, 0.0823], ["O", "3d", 0.8225, 0.1775, 0.3996]], "relaxed_in": "r²SCAN", "starting_structure": "a calculated one from the Materials Project"}, "ground_state": {"method": "r²SCAN", "program": "our DFT code", "energy_above_hull_meV_per_atom": 36, "magnetic_order": "none"}, "notes_on_the_results": {"notes": ["The remaining notes are on the crystal's structure and ground state.", "Another structure of this formula, one from the Materials Project in space group Cm, lies 9 meV per atom below the crystal."]}, "run_times": {"this_property": ["Our DFT code, r²SCAN single point with density of states (15 atoms, 100 k-points, 968-point k-mesh for the density of states): 22 s on 16 vCPUs (AMD EPYC)."]}}